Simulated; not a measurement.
{"formula": "Ba4SnSbO", "space_group": "Cmcm", "property": "magnetic ground state among collinear orders", "method": {"name": "r²SCAN+rVV10", "program": "dft", "known_error": "On metals with no moment on V to Ni or in an f shell in our tests, it told rightly whether a magnet has a net moment or is an antiferromagnet in 4 of 7, gave moments to 7 of 18 that have no magnetic order, and made weak magnets' moments several times too large. Its competing phases and elements may have used any of our builds. Put on one zero, their energies agreed within 0.13 meV per atom in nine of ten, but about one magnetic run in fifty ended in another state."}, "notes": ["The moments are spins alone, and a site's is that within a sphere whose radius is about 0.4 of its atom's shortest bond.", "The values with spin–orbit coupling rest on a further run, with no atom moved and the spins started along c. All the others leave it out."], "caution": "Some of these results are doubtful; see the notes after them.", "values": {"magnetic_order": "ferromagnetic", "kind_of_order_is_decided_in_this_method": false, "net_moment_μB_per_formula_unit": 0.82, "magnetisation_T": 0.038, "site_moments_μB": {"Sn": 0.38}, "spin_polarisation_at_fermi_level_percent": -40, "with_spin_orbit": {"sizes_of_spin_moments_μB": {"Sn": 0.0}, "net_spin_moment_μB_per_formula_unit": 0.0}, "without_it_on_the_same_k_points": {"sizes_of_spin_moments_μB": {"Sn": 0.31}, "net_spin_moment_μB_per_formula_unit": 0.67}, "list_of_orders": [{"order": "spins opposed in all of the Sn–Sn pairs at 5.57 Å, none at 7.27 Å and none at 7.46 Å", "energy_meV_per_magnetic_atom": -2.9}, {"order": "spins opposed in half of the Sn–Sn pairs at 5.57 Å, half at 7.27 Å and all at 7.46 Å (0.2 μB on Sn)", "energy_meV_per_magnetic_atom": -0.1}, {"order": "parallel spins", "energy_meV_per_magnetic_atom": 0}, {"order": "spins opposed in half of the Sn–Sn pairs at 5.57 Å, half at 7.27 Å and half at 7.46 Å (0.2 μB on Sn)", "energy_meV_per_magnetic_atom": 1.3}]}, "structure": {"cell": {"a": 7.463, "b": 18.299, "c": 7.451}, "sites": [["Ba", "4c", 0, 0.0747, 0.25], ["Ba", "4c", 0, 0.4145, 0.25], ["Ba", "8d", 0.25, 0.25, 0], ["Sn", "4c", 0, 0.6129, 0.25], ["Sb", "4c", 0, 0.8859, 0.25], ["O", "4c", 0, 0.262, 0.25]], "relaxed_in": "r²SCAN+rVV10", "starting_structure": "a calculated one from the Alexandria database"}, "ground_state": {"method": "r²SCAN+rVV10", "program": "dft", "energy_above_hull_meV_per_atom": 82}, "notes_on_the_results": {"notes": ["By their coarse meshes of k-points, the list's energies can be several meV off.", "The polarisation is averaged over about 0.1 eV, and is negative since it favours the minority spin.", "The magnetic order is undecided, since the lowest states are too close to rank with confidence. One of them has opposed spins and no net moment, and the values are for another. DFT often gives a metal weak moments that the real one lacks, so this one's may not be real.", "This is the lowest state found from nine collinear starts. The list's distances and energies, per Sn, are from rougher runs with fewer k-points, on the structure relaxed from parallel spins. With the full k-points, and relaxed only where that promised a gain, the best other state lies 0.9 meV per Sn higher. The list leaves out further states, from +2.8 up.", "Its states at the Fermi level have no value with spin–orbit coupling, since the ground state and the further runs with it and without it don't all have the same net moment, which may or may not be the coupling's doing.", "The moments vanish in a run with spin–orbit coupling, so the magnetic order that is given may exist only without it."]}}